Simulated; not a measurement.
{"formula": "TlAgI2", "space_group": "I4/mcm", "property": "Seebeck coefficient against doping and temperature", "of": {"carriers": "electrons"}, "method": {"name": "Boltzmann equation at a constant relaxation time, on HSE06's bands with spin–orbit coupling, as our own script fitted them to its levels and r²SCAN's", "program": "The DFT code and BoltzTraP2 26.3.1", "known_error": "In our only tests with gaps over 1 eV in r²SCAN, on three oxides and TiCoSb, whose gaps reach 2.2 eV, it fell short of all 14 measured coefficients, typically by a third."}, "notes": ["BoltzTraP2 interpolated the bands from 69 k-points that symmetry leaves distinct, and misses further points near the edges by about 2 meV.", "Each mass is that of one parabolic band with as many electrons and the same conductivity or Seebeck coefficient.", "The values without an axis are for grains of all orientations side by side.", "While one sign of carrier conducts, the coefficient depends on how the relaxation time changes with energy, and not on its length. The second set of values has scattering in proportion to the density of states, which in doped crystals missed measurements by more, nearly always falling short, and sometimes had the wrong sign.", "The highest power factor is sought among the dopings of 10¹⁷ to 10²¹ per cm³ that give the coefficient the carriers' own sign, and leave the Fermi level within 0.5 eV of the gap.", "Doping only moves the Fermi level in the static crystal's bands, which is crude at 10²¹ per cm³. Phonon drag and polarons are left out, and whether the crystal can be so doped or so heated isn't calculated.", "The remaining notes are on the crystal's structure and ground state.", "r²SCAN+rVV10 puts Cu's and Ag's filled d levels too high, so such a compound's gap is typically 1 to 2 eV too narrow, and can close.", "With spin–orbit coupling a gap in r²SCAN+rVV10 is usually too narrow, so it needn't be nearer the real one than the gap without."], "caution": "Some of these results are doubtful; see the notes after them.", "structure": {"cell": {"a": 8.285, "c": 7.673}, "sites": [["Tl", "4a", 0, 0, 0.25], ["Ag", "4b", 0, 0.5, 0.25], ["I", "8h", 0.1821, 0.6821, 0]], "relaxed_in": "r²SCAN+rVV10", "starting_structure": "a measured one from the Crystallography Open Database"}, "values": {"net_doping_per_cm3": [1e+18, 1e+19, 1e+20, 1e+21], "seebeck_coefficient_microvolt_per_K": {"300 K": [-401, -211, -70, null], "600 K": [-494, -299, -126, null], "900 K": [-549, -352, -168, null]}, "seebeck_coefficient_with_scattering_by_density_of_states_microvolt_per_K": {"300 K": [-350, -166, -44, null], "600 K": [-442, -249, -87, null], "900 K": [-495, -300, -123, null]}, "seebeck_coefficient_by_axis_microvolt_per_K": {"a": {"300 K": [-398, -208, -68, null], "600 K": [-490, -295, -124, null], "900 K": [-546, -350, -168, null]}, "c": {"300 K": [-405, -215, -72, null], "600 K": [-499, -303, -128, null], "900 K": [-552, -355, -170, null]}}, "conductivity_over_relaxation_time_1e18_per_ohm_m_s": {"300 K": [0.058, 0.57, 5.5, null], "600 K": [0.056, 0.56, 5.5, null], "900 K": [0.055, 0.55, 5.3, null]}, "conductivity_over_relaxation_time_by_axis_1e18_per_ohm_m_s": {"a": {"300 K": [0.051, 0.5, 4.7, null], "600 K": [0.048, 0.48, 4.6, null], "900 K": [0.046, 0.46, 4.5, null]}, "c": {"300 K": [0.071, 0.72, 7.3, null], "600 K": [0.072, 0.72, 7.2, null], "900 K": [0.072, 0.72, 7.1, null]}}, "undoped_seebeck_coefficient_microvolt_per_K": {"900 K": -404}, "undoped_seebeck_coefficient_with_scattering_by_density_of_states_microvolt_per_K": {"900 K": -651}, "undoped_seebeck_coefficient_by_axis_microvolt_per_K": {"a": {"900 K": -493}, "c": {"900 K": -300}}, "undoped_conductivity_over_relaxation_time_1e18_per_ohm_m_s": {"900 K": 9.2e-05}, "undoped_conductivity_over_relaxation_time_by_axis_1e18_per_ohm_m_s": {"a": {"900 K": 7.4e-05}, "c": {"900 K": 0.00013}}, "undoped_carriers_of_each_sign_per_cm3": {"900 K": 1200000000000000.0}, "fermi_level_above_the_conduction_band_bottom_eV": {"300 K": [-0.06, 0.01, 0.15, null], "600 K": [-0.17, -0.04, 0.14, null], "900 K": [-0.3, -0.11, 0.11, null]}, "conductivity_mass_in_electron_masses": {"300 K": [0.49, 0.49, 0.51, null], "600 K": [0.5, 0.5, 0.52, null], "900 K": [0.51, 0.52, 0.53, null]}, "seebeck_mass_in_electron_masses": {"300 K": [0.49, 0.49, 0.51, null], "600 K": [0.5, 0.5, 0.52, null], "900 K": [0.51, 0.51, 0.52, null]}, "highest_power_factor_over_relaxation_time_1e10_W_per_m_K2_s": {"300 K": 3.0, "600 K": 8.7, "900 K": 16}, "doping_at_that_power_factor_per_cm3": {"300 K": 3e+19, "600 K": 1e+20, "900 K": 2e+20}, "seebeck_coefficient_at_that_power_factor_microvolt_per_K": {"300 K": -124, "600 K": -128, "900 K": -134}, "gap_of_these_bands_eV": 1.71}, "ground_state": {"method": "r²SCAN+rVV10", "program": "dft", "energy_above_hull_meV_per_atom": 0, "magnetic_order": "none"}, "notes_on_the_results": {"notes": ["The bands are r²SCAN's, corrected by a fit to HSE06's own levels at 36 k-points. Near the edges the fit misses a point that is left out of it by about 4 meV, on average.", "The bands have a gap of 1.71 eV, against a gap of 1.48 eV in r²SCAN with spin–orbit coupling.", "Within 0.3 eV of their bottom, the conduction bands have minima at the zone-boundary point k = (1, 0, 0) (one valley). Here k is in the reciprocal axes of the conventional cell. Valleys with a barrier of under 15 meV between them count as one.", "The undoped values hang on the gap, and the coefficient above all on the assumption that electrons and holes have the same relaxation time. At 900 K they hold only for a perfect crystal, since a real one's defects can outnumber so few carriers. At 900 K the coefficient can be tens of μV/K off, since the sums count no state over 18 kT from the Fermi level. At 300 and 600 K the gap is too wide for the sums to give them.", "A null Seebeck coefficient at one doping is where the Fermi level would lie over 0.5 eV beyond the gap, which wasn't calculated.", "The remaining notes are on the crystal's structure and ground state.", "An estimate puts this formula's other structure higher. It rests on a stored DFT result in the DFT code's r²SCAN, shifted by a fit to the scale of the DFT code's r²SCAN+rVV10. Only the shift depends on a structure that a learned potential relaxed."]}, "run_times": {"this_property": ["r²SCAN single point, 2 runs (8 atoms): 7 s (32 k-points) and 9 s (192 k-points) on 4 vCPUs (AMD EPYC).", "r²SCAN single point with band energies, 2 runs (8 atoms, 32 k-points): 5 s (bands at 3 k-points) and 7 s (bands at 36 k-points) on 4 vCPUs (AMD EPYC).", "r²SCAN+SOC single point with band energies, 3 runs (8 atoms, 32 k-points): from 11 s (bands at 21 k-points) to 30 s (bands at 72 k-points) on 16 vCPUs (AMD EPYC), summing to 56 s.", "r²SCAN+SOC single point with band energies (8 atoms, 32 k-points, bands at 6 k-points): 34 s on 4 vCPUs (AMD EPYC).", "Gaussian-process model of a hybrid's correction to the bands, 3 runs: 1 s each on 4 vCPUs (Intel Xeon), summing to 3 s.", "HSE06+SOC single point with band energies, 3 runs (8 atoms, 3×3×3 k-mesh, light settings): from 52 s to 86 s (both of those: bands at 9 k-points) on 32 vCPUs, summing to 3.6 min.", "BoltzTraP2, band interpolation and Boltzmann transport (8 atoms, 7 bands, 69 irreducible k-points): 5 s on 4 vCPUs (Intel Xeon).", "BoltzTraP2, band interpolation and search for valleys (8 atoms, 7 bands, 69 irreducible k-points): 2 s on 4 vCPUs (Intel Xeon).", "Together these used 2.3 vCPU-hours."]}}